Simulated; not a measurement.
{"formula": "Ti2Fe2Rh2InAl", "space_group": "P-4m2", "property": "magnetic ground state among collinear orders", "method": {"name": "r²SCAN", "program": "dft", "known_error": "On metals of V to Ni other than oxides and halides in our tests, it told rightly whether a magnet has a net moment or is an antiferromagnet in 82 of 96, made strong magnets' net moments 14% too large on average, and gave moments to 13 of 22 that have no magnetic order. Its competing phases and elements may have used any of our builds. Put on one zero, their energies agreed within 0.13 meV per atom in nine of ten, but about one magnetic run in fifty ended in another state."}, "notes": ["The moments are spins alone, and a site's is that within a sphere whose radius is about 0.4 of its atom's shortest bond.", "r²SCAN puts the magnetic metals Cr, Fe and Co too low in energy beside many of their compounds, so one that has been made can seem unstable, most of all where that element is among its competing phases.", "Plain r²SCAN's moments in the antiferromagnetic metals that we tested were about right where the measured ones are large, but 1 to 2 μB too high where those are about 2 μB or less. Plain r²SCAN also gives moments, small or large, to many metals that have no magnetic order."], "caution": "Some of these results are doubtful; see the notes after them.", "structure": {"cell": {"a": 4.354, "c": 6.099}, "sites": [["Ti", "1a", 0, 0, 0], ["Ti", "1c", 0.5, 0.5, 0.5], ["Fe", "2g", 0, 0.5, 0.26], ["Rh", "2g", 0, 0.5, 0.7298], ["In", "1b", 0.5, 0.5, 0], ["Al", "1d", 0, 0, 0.5]], "relaxed_in": "r²SCAN", "starting_structure": "a calculated one from the Open Quantum Materials Database"}, "values": {"magnetic_order": "antiferromagnetic", "kind_of_order_is_decided_in_this_method": true, "net_moment_μB_per_formula_unit": 0.0, "site_moments_μB": {"Fe": [2.5, -2.5], "Rh": [0.14, -0.14]}, "list_of_orders": [{"order": "the ground state's order (spins opposed in all of the Fe–Fe pairs at 4.25 Å, all at 4.42 Å and none at 6.10 Å)", "energy_meV_per_magnetic_atom": -114}, {"order": "spins opposed in half of the Fe–Fe pairs at 4.25 Å, half at 4.42 Å and none at 6.10 Å", "energy_meV_per_magnetic_atom": -59}, {"order": "spins opposed in none of the Fe–Fe pairs at 4.25 Å, all at 4.42 Å and all at 6.10 Å", "energy_meV_per_magnetic_atom": -58}, {"order": "spins opposed in half of the Fe–Fe pairs at 4.25 Å, half at 4.42 Å and all at 6.10 Å", "energy_meV_per_magnetic_atom": -53}, {"order": "parallel spins on Fe with Ti1 opposed", "energy_meV_per_magnetic_atom": 0}]}, "ground_state": {"method": "r²SCAN", "program": "dft", "energy_above_hull_meV_per_atom": 101}, "notes_on_the_results": {"notes": ["By their coarse meshes of k-points, the list's energies can be several meV off.", "Spins are opposed in all of the Fe–Fe pairs at 4.25 Å and in none at 4.35 Å. The spins form alternating (001) layers, 2.9 to 3.2 Å apart.", "This is the lowest state found from 13 collinear starts. The list's distances and energies, per Fe, are from rougher runs with fewer k-points, on one structure close to the final one. With the two compared states relaxed and with the full k-points, this state lies 114 meV per Fe below the state whose large Fe spins are parallel. The list leaves out further states, from −28 up."]}}